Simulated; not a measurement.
{"formula": "Co2PdTe4", "space_group": "Fd-3m", "property": "magnetic ground state among collinear orders", "method": {"name": "r²SCAN", "program": "dft", "known_error": "On metals of V to Ni other than oxides and halides in our tests, it told rightly whether a magnet has a net moment or is an antiferromagnet in 82 of 96, made strong magnets' net moments 14% too large on average, and gave moments to 13 of 22 that have no magnetic order. Its competing phases and elements may have used any of our builds. Put on one zero, their energies agreed within 0.13 meV per atom in nine of ten, but about one magnetic run in fifty ended in another state."}, "notes": ["The values leave out spin–orbit coupling."], "values": {"magnetic_order": "none", "kind_of_order_is_decided_in_this_method": true, "net_moment_μB_per_formula_unit": 0.0}, "structure": {"origin_choice": 2, "cell": {"a": 10.772}, "sites": [["Co", "16c", 0, 0, 0], ["Pd", "8b", 0.375, 0.375, 0.375], ["Te", "32e", 0.236, 0.236, 0.236]], "relaxed_in": "r²SCAN", "starting_structure": "a calculated one from the Alexandria database"}, "ground_state": {"method": "r²SCAN", "program": "dft", "energy_above_hull_meV_per_atom": 0}, "notes_on_the_results": {"notes": ["No lower state came from starting with parallel or opposed spins."]}}